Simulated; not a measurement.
{"formula": "InP", "space_group": "F-43m", "property": "point defect", "of": {"defect": "Na on In's site"}, "method": {"name": "DD-RSH-CAM supercell at one k-point, with the atoms relaxed from where r²SCAN+rVV10 left them after a search in PBEsol, and corrected for its size, with r²SCAN+rVV10's changes of energy in a larger supercell of 128 atoms", "program": "VASP 6.6.1, with our DFT code for the band gap and the permittivities, and pydefect 0.10.1 for the correction", "known_error": "This sort of defect wasn't checked systematically, but donors' levels deeper than 0.1 eV were 0.4 eV from measured ones on average, and anion vacancies' 0.2 eV; those tests had no larger supercell and no relaxation in the hybrid. This method failed a later check on impurities of many sorts, though it would have passed without the cases in Ge. It missed 6 of 24 measured levels, and we allowed at most a fifth. With each missed one put at a band edge, it was off by 19% of the gap on average, and a guess of mid-gap by 28%. That leaves out 82 more, which it hadn't settled or hadn't been run for. Of the 17 in hosts other than Ge it missed 3, and was off by 14%, against that guess's 25%."}, "notes": ["Charges from 0 to −2 were calculated, in a supercell of 54 atoms whose images lie 12.5 Å apart. There, at one mean-value k-point, away from Γ, VASP relaxed ten defect structures with PBEsol, and then, with r²SCAN+rVV10, the best at each charge that the defect held. A relaxation stops, often at its first step in the second functional, once it is predicted to gain under 4 meV more in the first or 8 meV in the second, and that gain is counted. One that runs out of steps may have up to 50 meV left. The size correction (after Kumagai and Oba) uses a static permittivity of 12.5.", "Only the nearest neighbours are listed, so longer bonds may be left out."], "caution": "Some of these results are doubtful; see the notes after them.", "structure": {"cell": {"a": 5.886}, "sites": [["In", "4a", 0, 0, 0], ["P", "4c", 0.25, 0.25, 0.25]], "relaxed_in": "r²SCAN+rVV10", "starting_structure": "a measured one from the Crystallography Open Database"}, "values": {"host_band_gap_eV": 1.46, "stable_charges": [0, -1, -2], "further_charges_may_be_stable": true, "transition_levels": [{"charges": "0/-1", "above_valence_band_eV": null, "below_conduction_band_eV": null}, {"charges": "-1/-2", "above_valence_band_eV": 0.7, "below_conduction_band_eV": 0.75}], "capture_of_a_carrier": {"charge_before": -1, "captures": "electron", "zero_phonon_line_eV": 0.75, "relaxation_energy_eV": 0.25, "mean_phonon_energy_meV": 20, "huang_rhys_factor": 12.3, "classical_barrier_to_nonradiative_capture_eV": 0.26, "emission_peak_if_radiative_eV": 0.5, "emission_width_at_300_K_eV": 0.27}}, "ground_state": {"method": "r²SCAN+rVV10", "program": "our DFT code", "energy_above_hull_meV_per_atom": 0, "magnetic_order": "none"}, "notes_on_the_results": {"notes": ["VASP then relaxed the perfect cell and four of the defect's structures in DD-RSH-CAM, on the same lattice but without dispersion forces. The perfect cell's atoms hardly moved. The valence-band top is the perfect cell's highest level, moved by r²SCAN's step from its k-point to the true top, and the gap of 1.5 eV is DD-RSH-CAM's by our DFT code. DD-RSH-CAM's share of exact exchange falls from 100% at short range to 10% at long range, which is the inverse of the crystal's electronic permittivity, and is half way between at 0.4 Å.", "With r²SCAN+rVV10, VASP also relaxed the states that are stable or nearly so in a larger supercell, of 128 atoms whose images lie 16.6 Å apart, and corrected them likewise. That changed their energies by +0.11 eV at −1 and −0.05 eV at −2. DD-RSH-CAM wasn't run in that cell, and its energies at those charges are given the same changes. A still larger cell might move a level by up to as much again, either way.", "As the Fermi level rises through the gap, the defect's charge goes from 0 to −1, then −2. (0/−1) isn't settled: at a charge of 0, a further hole may well be held like the one before it, but this method can't show by how much. (−1/−2) lies 0.70 eV above the valence-band top and 0.75 eV below the conduction-band bottom. It isn't known whether the defect can turn positive.", "Counting from the valence-band top, the study from r²SCAN+rVV10's energies, in HSE06's gap of 1.4 eV, has (0/−1) not settled; (−1/−2) at 0.74 eV. That puts (−1/−2) 0.68 eV below HSE06's conduction-band bottom. That study's energy at a charge of −1 isn't plain r²SCAN's, whose self-interaction tends to spread a carrier. The trapped hole's energy is taken from its orbital, as calculated in the same structure without that carrier.", "At a charge of −2, it has 4 P at 2.58 Å, where In had 4 P at 2.55 Å. At a charge of −1, with one unpaired electron and 50% of the atoms' spin on one P, it has 4 P at 2.63 to 2.66 Å, where In had 4 P at 2.55 Å, and lies 0.4 Å off the site.", "The defect's own relaxation in DD-RSH-CAM gained 0.00 eV at −1 and 0.00 eV at −2. With self-interaction taken out, the study in r²SCAN traps a hole 0.74 eV from the valence-band top, at a charge of −1. Methods can differ by half an eV or more on such a carrier, even on one structure.", "At a charge of −1 the defect can capture an electron from the conduction-band bottom, which frees 0.75 eV. The atoms then move, by 4.1 amu^½ Å in mass-weighted distance, and give 0.25 eV to phonons, so the emission peaks at 0.50 eV. Of that relaxation, 0.03 eV is the correction for the cell's size, mostly for the ions' polarisation beyond it. The motion and its forces are only those within the cell. By the forces that set off that motion, the phonons' mean energy is 20 meV, and so the Huang–Rhys factor is 12. That makes the band 0.17 eV wide at half its height in the cold, and 0.27 eV at 300 K. The two states' parabolas cross 0.26 eV up, which is the classical barrier to capture without light. Any error in DD-RSH-CAM's gap passes into these energies. Stiff modes rule the phonons' mean energy, so the Huang–Rhys factor is a lower bound. This hybrid's light wasn't checked against measurement.", "These further numbers aren't settled. A state at a charge of 0 isn't counted, since a carrier is held only weakly or loosely, and a distortion that wasn't calculated might trap it. If it is counted, then by DD-RSH-CAM's own states, at 0, −1 and −2, (0/−1) lies 0.59 eV above the valence-band top. The energy of so spread a hole depends on the cell. At its one k-point, the perfect crystal's highest filled level lies 0.09 eV below the valence-band top, and the hole gains up to 0.17 eV by exchange with itself.", "The functionals r²SCAN+rVV10, HSE06 and DD-RSH-CAM agree that this defect can turn negative (an acceptor level), and that it is stable at a charge of 0, −1 and −2. A level counts here however deep it is, and needn't dope the crystal. Further charges may be stable in each. The one level that can be compared is (−1/−2): r²SCAN+rVV10, HSE06 and DD-RSH-CAM put it 52%, 42% and 48% of the way up their gaps, and differ by 10% of the gap. Levels that aren't settled in r²SCAN+rVV10, HSE06 or DD-RSH-CAM are left out of this comparison, and the functionals may differ more on those. These results aren't independent: each hybrid starts from r²SCAN+rVV10's structures and spins and tries no other charge, and r²SCAN+rVV10 takes HSE06's band edges.", "Across a series of dopants on In's site in this crystal, r²SCAN+rVV10, HSE06 and DD-RSH-CAM mostly agree on the trend of the levels that all three give as values. Among 12 dopants, 31 pairs of those levels have the same charges and lie at least 5% of the gap apart in some functional, and all three put 28 of these pairs in the same order. That leaves out any level that one of them doesn't settle, on which they may agree less. On whether a dopant can turn positive, negative, both or neither anywhere in the gap, they agree for 19 of the 21 whose stable charges all three give.", "The remaining notes are on the crystal's structure and ground state.", "At its size, the gap in r²SCAN+rVV10 is typically 20 to 40% too narrow, by our tests, and can be under half the real one."]}, "run_times": {"this_property": ["Our DFT code, r²SCAN DFPT permittivity and Born charges with their ground state (2 atoms, 432 k-points, 2,000-point k-mesh for the density and further k-points of its own for the field's response): 9 s on 4 vCPUs (Intel Xeon).", "Our DFT code, RPA@r²SCAN dielectric matrix at one q-point with its ground state (2 atoms, 2×2×2 k-mesh, 458 empty bands, 150 eV screening cutoff): 2 s on 4 vCPUs (AMD EPYC).", "Our DFT code, DD-RSH-CAM single point (2 atoms, 7×7×7 k-mesh): 8 s on 16 vCPUs (AMD EPYC).", "Our DFT code, DD-RSH-CAM's screened stand-in single point with band energies (2 atoms, 7×7×7 k-mesh, bands at 2 k-points): 17 s on 16 vCPUs (AMD EPYC).", "Our DFT code, r²SCAN single point, 2 runs (2 atoms): 2 s (6×6×6 k-mesh) and 3 s (9×9×9 k-mesh) on 4 vCPUs (Intel Xeon).", "Our DFT code, r²SCAN single point with band energies, 3 runs (2 atoms): from 4 s (7×7×7 k-mesh, bands at 4 k-points) to 7 s (6×6×6 k-mesh, bands at 45 k-points) on 4 vCPUs, summing to 17 s.", "Our DFT code, HSE06 single point with band energies (2 atoms, 7×7×7 k-mesh, bands at 2 k-points): 11 s on 16 vCPUs (AMD EPYC).", "Our DFT code, r²SCAN DFPT Γ-point phonons, permittivity and Born charges with their ground state (2 atoms, 432 k-points, 2,000-point k-mesh for the density and further k-points of its own for the field's response): 14 s on 4 vCPUs (AMD EPYC).", "pydefect, finite-size charge corrections, 20 runs: 2 to 4 s each on 4 vCPUs, summing to 54 s.", "Its runs, timed or not, include those on the perfect crystal, and the semilocal search for the defect's structures."]}}